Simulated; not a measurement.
{"formula": "Li2ZnSiO4", "space_group": "P2_1/c", "property": "surface energy and band edges", "of": {"face": "(0 1 0)", "termination": "LiZnO2, with SiO at 0.78 Å beneath it as cut"}, "method": {"name": "r²SCAN on a slab, with HSE06 for the band edges that are marked so", "program": "dft", "known_error": "In our tests on ten faces, ionisation energies were on average 0.4 eV off in HSE06 and 0.8 in r²SCAN, and up to 1.1 and 1.7 too low (MgO), and seven faces' affinities 0.3 and 0.4 eV off on average, and up to 0.9 and 1.2; the surface energy is untested."}, "notes": ["The band edges are the crystal's own, and leave out the face's states in the gap.", "The cut breaks 6.4 Li–O (1.96 Å) and 6.4 Zn–O (1.94 Å) bonds per nm², for the two new faces together.", "The slab is bare and stoichiometric. A learned potential (PET-OMat) chose its cut and starting positions, from which r²SCAN relaxed it, with its middle held. A reconstruction may have been missed.", "The remaining notes are on the crystal's structure and ground state.", "A real form can lie above another if it is made at high pressure or temperature. DFT can also misrank two forms, as r²SCAN puts rutile above anatase, and hcp Co above bcc.", "The gap in r²SCAN is typically 20 to 30% too narrow, by our tests."], "caution": "The crystal's structure or ground state is in some doubt; see the notes after the results.", "values": {"surface_energy_J_per_m2": 0.88, "ionisation_energy_eV": 6.77, "electron_affinity_eV": 2.19, "ionisation_energy_hse06_eV": 7.61, "electron_affinity_hse06_eV": 1.77, "gap_at_face_eV": 4.19, "filled_surface_states_above_valence_top_eV": 0.39, "tensile_surface_stress_averaged_over_directions_N_per_m": -1.2, "outer_atoms_move_out_from_slab_middle_A": {"O": -0.13, "Li": -0.23, "Zn": -0.47}}, "structure": {"cell": {"a": 5.023, "b": 10.603, "c": 7.97, "beta": 128.45}, "sites": [["Li", "4e", 0.0388, 0.0761, 0.2405], ["Li", "4e", 0.1843, 0.1634, 0.9944], ["Zn", "4e", 0.3099, 0.665, 0.0003], ["Si", "4e", 0.4345, 0.0874, 0.7471], ["O", "4e", 0.1075, 0.0893, 0.7466], ["O", "4e", 0.2443, 0.6604, 0.5388], ["O", "4e", 0.3252, 0.16, 0.5309], ["O", "4e", 0.4489, 0.0574, 0.2453]], "relaxed_in": "r²SCAN", "starting_structure": "a calculated one from the Materials Project", "slab": {"atoms": 64, "thickness_A": 21.2, "surface_cell": {"a": 5.02, "b": 6.24, "gamma": 89.4}}}, "ground_state": {"method": "r²SCAN", "program": "dft", "energy_above_hull_meV_per_atom": 6, "magnetic_order": "none"}, "notes_on_the_results": {"notes": ["The remaining notes are on the crystal's structure and ground state.", "The crystal lies 6 meV per atom above another structure of this formula, one from OQMD in space group Pc."]}, "run_times": {"this_property": ["The learned potential PET-OMat, first guess at the structure, which DFT may not use (32 atoms): 12 s on 4 vCPUs (AMD EPYC).", "The learned potential PET-OMat, screening and relaxations of candidate slabs, 4 runs: from 3.5 min (at most 128 atoms, 1 face) to 18 min (at most 128 atoms, 14 faces) on 16 vCPUs (AMD EPYC), summing to 32 min.", "r²SCAN relaxation in a fixed cell, 6 runs (cell with vacuum): from 13 s (64 atoms, 12 k-points, 5 steps) to 64 s (160 atoms, 4 k-points, 5 steps) on 16 vCPUs, summing to 3.8 min.", "r²SCAN single point, 5 runs (32 atoms): from 23 s (6 k-points, cell with vacuum) to 55 s (16 k-points, cell with vacuum) on 4 vCPUs (Intel Xeon), summing to 3.2 min.", "r²SCAN single point, 7 runs (cell with vacuum): from 22 s (96 atoms, 3 k-points) to 2.1 min (160 atoms, 8 k-points) on 16 vCPUs (Intel Xeon), summing to 6.2 min.", "r²SCAN single point with band energies, 3 runs (cell with vacuum): from 52 s (64 atoms, 16 k-points, bands at 29 k-points) to 3.0 min (160 atoms, 6 k-points, bands at 14 k-points) on 16 vCPUs, summing to 5.1 min.", "r²SCAN single point with band energies, 2 runs (32 atoms, bands at 1 k-point): 18 s (18 k-points) and 21 s (24 k-points) on 4 vCPUs (Intel Xeon).", "HSE06 single point with band energies (32 atoms, 18 k-points, bands at 2 k-points): 23 s on 16 vCPUs (Intel Xeon).", "HSE06 single point, 3 runs (cell with vacuum): from 12 s (32 atoms, 6 k-points) to 61 s (96 atoms, 4 k-points) on 16 vCPUs (AMD EPYC), summing to 1.9 min.", "Together these used 13 vCPU-hours.", "These runs were for 3 cuts of its faces together."]}}